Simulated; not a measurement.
{"formula": "Fe2PtGa", "space_group": "P4/mmm", "property": "relaxed structure and formation energy", "method": {"name": "r²SCAN", "program": "dft", "known_error": "On magnetic metals in our tests, it missed measured formation enthalpies by 0.08 eV per atom and volumes by 2% on average. Its competing phases and elements may have used any of our builds. Put on one zero, their energies agreed within 0.13 meV per atom in nine of ten, but about one magnetic run in fifty ended in another state."}, "notes": ["A learned potential took the relaxation's first steps, and DFT finished it. No distortion of lower symmetry was looked for, except any that an order of spins or orbitals brings, so the crystal may be unstable against one.", "The values with spin–orbit coupling rest on a further run, with no atom moved and the spins started along c. All the others leave it out.", "The hull is built from a list of measured and predicted phases of these elements, in the same method. Most of those were relaxed by a learned potential and then loosely by DFT, which in a few left the potential's cell as it was.", "In our tests the cohesive energies of 22 transition metals missed by 0.4 eV per atom on average, and a compound carries its elements' errors in proportion.", "The states at the Fermi level are averaged over about 0.1 eV.", "The formation energy is relative to ferromagnetic bcc Fe, fcc Pt and α-Ga.", "Our list of phases has no other structure of this formula, so none was compared.", "r²SCAN puts the magnetic metals Cr, Fe and Co too low in energy beside many of their compounds, so one that has been made can seem unstable, most of all where that element is among its competing phases. In our tests, the formation energies of CoSb, Co₂P, Zr₂Co, HfCo₂, FeGe, FeSi and Cr₃Si lay about 0.1 to 0.2 eV per atom above measured ones, but those of Pt's alloys with Cr or Fe (CrPt₃, FePt, FePt₃ and Fe₃Pt) lay about as far below.", "r²SCAN can give a metal moments that are too large, or that the real one lacks, and can choose the wrong order."], "values": {"formation_energy_eV_per_atom": -0.32, "energy_above_hull_meV_per_atom": 42, "cohesive_energy_eV_per_atom": 4.78, "band_gap_eV": 0.0, "states_at_fermi_level_per_eV_per_atom": 0.55, "unenhanced_sommerfeld_coefficient_mJ_per_K2_per_mol_of_atoms": 1.29, "density_g_per_cm3": 11.65, "volume_Å3_per_atom": 13.42, "magnetic_order": "ferromagnetic", "kind_of_order_is_decided_in_this_method": true, "net_moment_μB_per_formula_unit": 5.63, "formation_energy_with_spin_orbit_eV_per_atom": -0.313, "band_gap_with_spin_orbit_eV": 0.0, "states_at_fermi_level_with_spin_orbit_per_eV_per_atom": 0.57, "dimensions_of_bonding": 3, "is_polar": false, "nearest_neighbours_Å": {"Fe–Fe": 2.61, "Pt–Ga": 2.61}, "neighbours": {"Fe": "4 Fe at 2.61 Å, 4 Pt at 2.70 Å and 4 Ga at 2.70 Å [cuboctahedron]", "Pt": "4 Ga at 2.61 Å and 8 Fe at 2.70 Å [cuboctahedron]", "Ga": "4 Pt at 2.61 Å and 8 Fe at 2.70 Å [cuboctahedron]"}, "shortest_distances_of_other_pairs_Å": {"Pt–Pt": 3.69, "Ga–Ga": 3.69}, "lowest_mixture_of_other_formulas": [{"formula": "Fe8Pt", "space_group": "R-3", "share_of_atoms": 0.562, "formation_energy_eV_per_atom": -0.118, "structure_is_from": "our own calculations"}, {"formula": "PtGa", "space_group": "P6_3/mmc", "share_of_atoms": 0.25, "formation_energy_eV_per_atom": -0.708, "structure_is_from": "Alexandria"}, {"formula": "PtGa2", "space_group": "Fm-3m", "share_of_atoms": 0.188, "formation_energy_eV_per_atom": -0.63, "structure_is_from": "the Materials Project"}], "energy_above_that_mixture_meV_per_atom": 42}, "structure": {"cell": {"a": 3.69, "c": 3.943}, "sites": [["Fe", "2e", 0, 0.5, 0.5], ["Pt", "1a", 0, 0, 0], ["Ga", "1c", 0.5, 0.5, 0]], "relaxed_in": "r²SCAN", "before_relaxation": {"source": "a calculated one from the Alexandria database", "space_group": "P4/mmm", "cell": {"a": 3.692, "c": 3.959}, "sites": [["Fe", "2e", 0, 0.5, 0.5], ["Pt", "1a", 0, 0, 0], ["Ga", "1c", 0.5, 0.5, 0]]}}, "notes_on_the_results": {"notes": ["The relaxed crystal is itself among the listed phases, one built by analogy with a form of Ni₂PtGa."]}, "run_times": {"relaxation_and_ground_state": ["The learned potential PET-OMat, first guess at the structure, which DFT may not use (4 atoms): 11 s on 4 vCPUs (AMD EPYC).", "r²SCAN single point, 13 runs: from 5 s (4 atoms, 810 k-points, light settings) to 29 s (16 atoms, 216 k-points, spin-polarised, light settings) on 4 vCPUs (AMD EPYC), summing to 3.2 min.", "r²SCAN single point, 3 runs (spin-polarised): from 12 s (16 atoms, 256 k-points, light settings) to 26 s (16 atoms, 972 k-points) on 16 vCPUs (AMD EPYC), summing to 50 s.", "r²SCAN relaxation (4 atoms, 686 k-points, spin-polarised, 4 steps): 12 s on 4 vCPUs (AMD EPYC).", "r²SCAN relaxation, 6 runs (spin-polarised): from 5 s (8 atoms, 7×7×7 k-mesh, 2 steps) to 21 s (8 atoms, 800 k-points, 4 steps) on 16 vCPUs (AMD EPYC), summing to 94 s.", "r²SCAN single point (4 atoms, 810 k-points, spin-polarised, light settings): 19 s on 4 vCPUs (AMD EPYC).", "r²SCAN single point with band energies (4 atoms, 3,888 k-points, bands at 354 k-points, spin-polarised): 10 s on 16 vCPUs (AMD EPYC).", "r²SCAN single point with density of states (4 atoms, 2,662 k-points, spin-polarised): 24 s on 4 vCPUs (AMD EPYC).", "r²SCAN+SOC single point with density of states (4 atoms, 2,662 k-points): 22 s on 16 vCPUs (AMD EPYC).", "Together these used 64 vCPU-minutes."]}}